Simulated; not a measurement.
{"formula": "Zr2Pd3Au", "space_group": "P4mm", "property": "electric field gradients and quadrupole couplings", "method": {"name": "r²SCAN", "program": "our DFT code", "known_error": "These runs use's own PAW data, which differ from the ground state's."}, "notes": ["The gradients are for atoms at rest. Vzz is the tensor's principal value of largest size. A coupling is the size of eQVzz/h, for the isotope's tabulated quadrupole moment Q (Stone, IAEA, INDC(NDS)-0833, 2021). A site's number counts its element's sites in the structure's order.", "Spin–orbit coupling is left out, which can move the gradients at and beside Au. In our tests it moved some heavy elements' by next to nothing, and Bi's in Bi₂Se₃ by over half."], "caution": "Some of these results are doubtful; see the notes after them.", "structure": {"cell": {"a": 3.486, "c": 8.663}, "sites": [["Zr", "1a", 0, 0, 0], ["Zr", "1b", 0.5, 0.5, 0.4883], ["Pd", "1a", 0, 0, 0.3294], ["Pd", "1a", 0, 0, 0.6542], ["Pd", "1b", 0.5, 0.5, 0.1546], ["Au", "1b", 0.5, 0.5, 0.8262]], "relaxed_in": "r²SCAN", "starting_structure": "a calculated one from the Open Quantum Materials Database"}, "values": {"sites": {"Zr1": {"Vzz_1e21_V_per_m2": null}, "Zr2": {"Vzz_1e21_V_per_m2": 1.05, "asymmetry": 0.0, "isotope": "91Zr", "quadrupole_coupling_size_MHz": 4.45, "highest_NQR_line_MHz": 1.34}, "Pd1": {"Vzz_1e21_V_per_m2": -7.96, "asymmetry": 0.0, "isotope": "105Pd", "quadrupole_coupling_size_MHz": 127, "highest_NQR_line_MHz": 38.1}, "Pd2": {"Vzz_1e21_V_per_m2": -8.05, "asymmetry": 0.0, "isotope": "105Pd", "quadrupole_coupling_size_MHz": 128, "highest_NQR_line_MHz": 38.5}, "Pd3": {"Vzz_1e21_V_per_m2": -6.84, "asymmetry": 0.0, "isotope": "105Pd", "quadrupole_coupling_size_MHz": 109, "highest_NQR_line_MHz": 32.8}, "Au": {"Vzz_1e21_V_per_m2": -18.0, "asymmetry": 0.0, "Vzz_axis": "along c (along its bonds to Pd and Zr)", "isotope": "197Au", "quadrupole_coupling_size_MHz": 238, "highest_NQR_line_MHz": 119}}}, "ground_state": {"method": "r²SCAN", "program": "our DFT code", "energy_above_hull_meV_per_atom": 0, "magnetic_order": "none"}, "notes_on_the_results": {"notes": ["In 10²¹ V/m², Vzz comes out as +0.07 (asymmetry 0.00) at Zr1. That isn't given as a value, since it changes much with the k-points.", "By Löwdin's projections in our DFT code, Au's d orbitals hold 9.57 electrons, and dxy + dx²−y² − (dxz + dyz)/2 − dz² is +0.03, with z along the axis of Vzz. These counts move charge from anions to cations, so they compare only between sites with like neighbours, and to about 0.03 electron. A positive imbalance makes Vzz more positive, but uneven p orbitals, which aren't counted, often outweigh it.", "The gradient at Pd1, Pd2 and Pd3 is what is left of large parts that cancel. In our repeats of gradients over 0.3 × 10²¹ V/m² that passed our other checks, our DFT code's and VASP's sizes differed by over a quarter at 3 of 36 sites of Pd.", "The gradient at Au is less sure than the known error says. Those of linear gold(I) were 11 to 38% too small, and those of square-planar gold(III) up to 1.9 mm/s off, most of all where the measured one is near zero.", "At Zr2, Pd1, Pd2 and Pd3, a coarser mesh of k-points may change the gradient by up to a quarter, or by 0.04 × 10²¹ V/m² where it is small."]}, "run_times": {"this_property": ["Our DFT code, r²SCAN single point with electric field gradients (6 atoms, 3,888 k-points): 88 s on 4 vCPUs (Intel Xeon).", "Our DFT code, r²SCAN single point with electric field gradients on a coarser k-mesh as a check (6 atoms, 1,620 k-points): 28 s on 4 vCPUs (Intel Xeon).", "Our DFT code, r²SCAN single point (6 atoms, 784 k-points): 22 s on 4 vCPUs (AMD EPYC).", "Together these used 9.2 vCPU-minutes."]}}